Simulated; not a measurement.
{"formula": "Ba2LaNbO6", "space_group": "C2/m", "property": "point defect", "of": {"defect": "Cr on Nb's site"}, "method": {"name": "HSE06 supercell at one k-point, with the atoms held where r²SCAN left them after a search in PBEsol, and corrected for its size", "program": "VASP 6.6.1, with our DFT code for the band gap and the permittivities, and pydefect 0.10.1 for the correction", "known_error": "Twelve levels of V to Ni in five semiconductors, none an oxide or halide, lay 0.2 eV too near the valence band on average and up to 0.75."}, "notes": ["Charges from +1 to −3 were calculated, in a supercell of 60 atoms whose images lie 10.5 Å apart. There, at one mean-value k-point, away from Γ, VASP relaxed 26 defect structures with PBEsol, and then, with r²SCAN, the best at each charge that the defect held. A relaxation stops, often at its first step in the second functional, once it is predicted to gain under 4 meV more in the first or 8 meV in the second, and that gain is counted. One that runs out of steps may have up to 50 meV left. The size correction (after Kumagai and Oba) uses a static permittivity of 35 to 61 by axis.", "VASP then ran HSE06 on five of the defect's structures and on the perfect cell, with the atoms held. Those are the states that were stable in r²SCAN or might become so, with any other spin that lay lowest in PBEsol but that neither of the two could hold, and the hybrid hasn't tested any other charge. The valence-band top is the perfect cell's highest level, moved by r²SCAN's step from its k-point to the true top, and the gap of 4.6 eV is HSE06's by our DFT code.", "Only the nearest neighbours are listed, so longer bonds may be left out.", "In such a compound of Nb, HSE06's gap may be too wide as well as too narrow, and the levels' depths err with it.", "The remaining notes are on the crystal's structure and ground state.", "In a wide-gap oxide of Ti, V, Nb, Ta, Mo or W, the gap in r²SCAN is typically 0 to 15% below the measured edge of absorption, by our tests."], "caution": "Some of these results are doubtful; see the notes after them.", "values": {"host_band_gap_eV": 4.58, "stable_charges": [1, 0, -1, -2], "further_charges_may_be_stable": true, "transition_levels": [{"charges": "+1/0", "above_valence_band_eV": 0.81, "below_conduction_band_eV": 3.77}, {"charges": "0/-1", "above_valence_band_eV": 1.47, "below_conduction_band_eV": 3.11}, {"charges": "-1/-2", "above_valence_band_eV": 2.28, "below_conduction_band_eV": 2.3}]}, "structure": {"cell": {"a": 10.529, "b": 6.092, "c": 6.171, "beta": 125.13}, "sites": [["Ba", "4i", 0.2478, 0, 0.7407], ["La", "2a", 0, 0, 0], ["Nb", "2d", 0, 0.5, 0.5], ["O", "4i", 0.2738, 0, 0.2012], ["O", "8j", 0.0402, 0.2687, 0.3152]], "relaxed_in": "r²SCAN", "starting_structure": "a measured one from the Crystallography Open Database"}, "ground_state": {"method": "r²SCAN", "program": "our DFT code", "energy_above_hull_meV_per_atom": 0, "magnetic_order": "none"}, "notes_on_the_results": {"notes": ["As the Fermi level rises through the gap, the defect's charge goes from +1 to 0, then −1, then −2. (+1/0) lies 0.81 eV above the valence-band top and 3.77 eV below the conduction-band bottom. (0/−1) lies 1.47 eV above the valence-band top and 3.11 eV below the conduction-band bottom. (−1/−2) lies 2.28 eV above the valence-band top and 2.30 eV below the conduction-band bottom.", "Counting from the valence-band top, the study from r²SCAN's energies, in the same gap, has (+1/0) at 1.52 eV; (0/−1) at 2.02 eV; (−1/−2) at 2.69 eV.", "At a charge of +1, it has 6 O at 1.83 to 1.87 Å, where Nb had 6 O at 2.01 Å. At a charge of 0, with one unpaired electron and 85% of the atoms' spin on one Cr, it has 6 O at 1.81 to 1.96 Å, where Nb had 6 O at 2.01 Å. At a charge of −1, with two unpaired electrons and 95% of the atoms' spin on one Cr, it has 6 O at 1.93 to 2.01 Å, where Nb had 6 O at 2.01 Å. At a charge of −2, with three unpaired electrons and 98% of the atoms' spin on one Cr, it has 6 O at 2.03 Å, where Nb had 6 O at 2.01 Å.", "At a charge of −1 at least one starting structure didn't settle, or rearranged the whole cell, and is left out. Where Cr has a partly filled d or f shell, its levels are less sure, since its structures and spins come from semilocal functionals, and a hybrid too can misplace such a shell.", "These further numbers aren't settled. A state at a charge of −3 isn't counted, since a carrier is held only weakly or loosely, and a distortion that wasn't calculated might trap it. If it is counted, then by HSE06's own states, at +1, 0, −1, −2 and −3, (−2/−3) lies 0.21 eV below the conduction-band bottom. The energy of so spread an electron depends on the cell. At its one k-point, the perfect crystal's lowest empty level lies 0.24 eV above the conduction-band bottom, and the electron gains up to 0.13 eV by exchange with itself."]}, "run_times": {"this_property": ["Our DFT code, r²SCAN single point (10 atoms, 60 k-points): 10 s on 4 vCPUs (Intel Xeon).", "Our DFT code, HSE06 single point with band energies (10 atoms, 3×3×3 k-mesh, bands at 6 k-points): 24 s on 16 vCPUs (AMD EPYC).", "Our DFT code, r²SCAN single point with band energies (10 atoms, 5×5×5 k-mesh, bands at 4 k-points): 19 s on 4 vCPUs (Intel Xeon).", "Our DFT code, r²SCAN DFPT Γ-point phonons, permittivity and Born charges with their ground state (10 atoms, 60 k-points, further k-points of its own for the field's response): 18 s on 16 vCPUs (AMD EPYC).", "pydefect, finite-size charge corrections, 28 runs: 2 to 3 s each on 4 vCPUs, summing to 65 s.", "Its runs, timed or not, include those on the perfect crystal, and the semilocal search for the defect's structures."]}}